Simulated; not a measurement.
{"formula": "Cs5Au2O", "space_group": "Cmcm", "property": "orbital make-up of the electronic states", "method": {"name": "r²SCAN, with Löwdin's projections of the states", "program": "our DFT code", "known_error": "In our tests on 61 crystals, our DFT code and VASP agreed within 0.05 eV on a centre and 1 point on a share nine times in ten, but another choice of orbitals often changes a share by 10 to 60% of itself, and typically moves a centre by 0.1 eV, or by 0.3 for an early metal's d and 0.7 for a metal's p."}, "notes": ["Our DFT code projects the states on free atoms' orbitals, made orthogonal by Löwdin's method, and our own script averages over energy, so counts and shares are approximate.", "The values leave out spin–orbit coupling.", "The remaining notes are on the crystal's structure and ground state.", "r²SCAN can give a metal moments that are too large, or that the real one lacks, and can choose the wrong order."], "caution": "Some of these results are doubtful; see the notes after them.", "values": {"filled_shells": null, "shares_at_the_fermi_level_percent": null}, "structure": {"cell": {"a": 6.776, "b": 16, "c": 15.767}, "sites": [["Cs", "4c", 0, 0.1969, 0.25], ["Cs", "8f", 0, 0.1973, 0.6212], ["Cs", "8f", 0, 0.4429, 0.627], ["Au", "8f", 0, 0.3317, 0.0679], ["O", "4c", 0, 0.6794, 0.25]], "relaxed_in": "r²SCAN", "starting_structure": "a calculated one from the Alexandria database"}, "ground_state": {"method": "r²SCAN", "program": "our DFT code", "energy_above_hull_meV_per_atom": 70, "magnetic_order": "ferromagnetic", "kind_of_order_is_decided_in_this_method": false}, "notes_on_the_results": {"notes": ["A run for this analysis departs from the ground state's: a moment differs by 0.95 μB. So one of the two isn't converged, or they are in different states. For that reason its figures, which follow, don't count as the crystal's values. Filled states per atom, of the shells that this analysis covers, with their centre, and in brackets their mean energies around the 10% and the 90% mark: Cs 5p, 6.0 electrons at −10.36 eV (−10.81 to −9.91); Au 5d, 10.0 electrons at −4.04 eV (−4.10 to −3.95); O 2p, 5.4 electrons at −1.66 eV (−2.05 to −1.54). Energies are from the Fermi level, and states are counted down to −12 eV, or −17 for Cs 5p. A shell may have gaps between its marks, and a little weight in a distant band can pull either one far out.", "A run for this analysis departs from the ground state's: a moment differs by 0.95 μB. So one of the two isn't converged, or they are in different states. For that reason its figures, which follow, don't count as the crystal's values. States at the Fermi level, per eV and per atom of each element: Au 5d 0.002 and O 2p 0.022. So the states there are 1% O 2p and 98% in other orbitals. All the states, of both spins, per eV and atom: 0.207 at the Fermi level. Below it they average 0.411 over 0.3 eV and 0.084 over 1.5 eV, and above it 0.428 and 0.687. Averaged over about 0.1 eV, the curve that gives those means has 0.601 at its own Fermi level, so the figures at the Fermi level depend much on how the states are smeared and sampled. Within 1.5 eV of the Fermi level, and averaged over about 0.1 eV, that density is highest (1.50) at the lower end of that range. Unaveraged, it is under 0.002, as in a gap or a very light band, from about −1.53 to −0.33 eV. The empty d shell of Cs isn't projected on, though those of Ca, Sr and Ba are. So the other atoms' figures take in part of that weight, and can read up to about a fifth higher than they would beside one of those three.", "The remaining notes are on the crystal's structure and ground state.", "The magnetic order is undecided, since a rougher run with opposed spins, which are slight within the atomic spheres, ended near or below parallel spins and wasn't followed up."]}, "run_times": {"this_property": ["Our DFT code, r²SCAN single point with density of states, 2 runs (16 atoms, 605-point k-mesh for the density of states, spin-polarised): 8.5 min (108 k-points) and 12 min (324 k-points) on 16 vCPUs (Intel Xeon)."]}}